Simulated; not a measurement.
{"formula": "Rb3KLi2Bi2", "space_group": "P3m1", "property": "spin–orbit splittings at the band edges", "method": {"name": "r²SCAN with spin–orbit coupling", "program": "dft", "known_error": "In our tests on 11 semiconductors with no atom heavier than tellurium, r²SCAN's split-off energies were typically 5% under the measured ones (in Carrier and Wei, arXiv:cond-mat/0403409), while its gaps are usually too narrow, and its spin splittings have had only one test against measurement (Sakano et al., arXiv:1205.3005)."}, "notes": ["The bands, and so the gap, were made self-consistent with spin–orbit coupling, with no atom moved.", "The remaining notes are on the crystal's structure and ground state.", "Without spin–orbit coupling, the gap in r²SCAN+rVV10 of a compound of Pb, Bi or Po can be far wider than the real one, as it is in PbTe and Bi₂Te₃.", "With spin–orbit coupling a gap in r²SCAN+rVV10 is usually too narrow, so it needn't be nearer the real one than the gap without."], "caution": "Some of these results are doubtful; see the notes after them.", "structure": {"cell": {"a": 5.44, "c": 11.932}, "sites": [["Rb", "1a", 0, 0, 0], ["Rb", "1a", 0, 0, 0.3288], ["Rb", "1b", "1/3", "2/3", 0.5049], ["K", "1b", "1/3", "2/3", 0.8268], ["Li", "1c", "2/3", "1/3", 0.1635], ["Li", "1c", "2/3", "1/3", 0.6756], ["Bi", "1a", 0, 0, 0.6726], ["Bi", "1b", "1/3", "2/3", 0.1639]], "relaxed_in": "r²SCAN+rVV10", "starting_structure": "a calculated one from the Open Quantum Materials Database"}, "values": {"r²SCAN_gap_without_the_coupling_eV": 0.5, "r²SCAN_gap_with_the_coupling_eV": 0.05, "valence_top_at": "Γ", "conduction_bottom_at": "Γ", "valence_spin_splitting_meV": 0, "valence_spin_splitting_coefficient_α_eV_Å": "under 0.05", "conduction_spin_splitting_meV": 0, "conduction_spin_splitting_coefficient_α_eV_Å": "under 0.05"}, "ground_state": {"method": "r²SCAN+rVV10", "program": "dft", "energy_above_hull_meV_per_atom": 46, "magnetic_order": "none"}, "notes_on_the_results": {"notes": ["In so narrow a gap the coupling may have inverted the bands, which this calculation doesn't check.", "Without the coupling, neither edge is a threefold level that lies clear of the other bands, so no split-off energy is given.", "Spins at the valence edge: the band's two branches lie within 1 meV of each other. Near Γ they have no splitting that is linear in k, or one with a coefficient under 0.05 eV Å.", "Spins at the conduction edge: the band's two branches lie within 1 meV of each other. Near Γ they have no splitting that is linear in k, or one with a coefficient under 0.05 eV Å. The fit gives about 0.032, which is too small to be resolved here."]}, "run_times": {"this_property": ["r²SCAN single point, 2 runs (8 atoms): 14 s (36 k-points) and 26 s (196 k-points) on 4 vCPUs (Intel Xeon).", "r²SCAN single point with band energies, 2 runs (8 atoms, 72 k-points): 22 s (bands at 3 k-points) and 47 s (bands at 68 k-points) on 4 vCPUs (Intel Xeon).", "r²SCAN+SOC single point with band energies (8 atoms, 75 k-points, with a search for the band edges over many further k-points): 24 s on 16 vCPUs (Intel Xeon).", "Together these used 14 vCPU-minutes."]}}